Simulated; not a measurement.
{"formula": "V(BF4)2", "space_group": "C2/m", "property": "effective masses", "method": {"name": "r²SCAN+U+rVV10 without spin–orbit coupling or phonons, as the bare bands' conductivity masses, averaged over each edge's carriers at 300 K", "program": "The DFT code and BoltzTraP2 26.3.1"}, "notes": ["A carrier's mass is the harmonic mean over directions.", "The distance to the next band is the least at one k-point, among the states within 0.1 eV of the edge.", "A density-of-states mass is that of one band with both spins which would hold as many carriers.", "The moments are held in their order, which a real crystal may have lost at 300 K. Another order, even of nearly the same energy, can halve or double a heavy mass.", "Values are capped at 50 mₑ. A heavier mass is only rough, and the interpolation's noise can make it far too light.", "These masses can depend strongly on the U, and with the same U two codes differed by a quarter in one of our tests. Real carriers in such a crystal may hop as small polarons, which are left out.", "Coordinates of k are in the reciprocal axes of the conventional cell.", "The remaining notes are on the crystal's structure and ground state.", "In our tests on five chlorides and bromides, the gap in r²SCAN with a U was up to 1.5 eV too narrow. We have tested no fluoride, whose gap may be several eV too narrow.", "r²SCAN+U+rVV10 can choose the wrong magnetic order, or give one to a crystal that really has none."], "caution": "Some of these results are doubtful; see the notes after them.", "structure": {"cell": {"a": 9.36, "b": 5.703, "c": 4.84, "beta": 102.56}, "sites": [["V", "2a", 0, 0, 0], ["B", "4i", 0.1997, 0, 0.6707], ["F", "4i", 0.1616, 0, 0.3708], ["F", "4i", 0.3462, 0, 0.7625], ["F", "8j", 0.13, 0.1951, 0.7719]], "relaxed_in": "r²SCAN+U+rVV10 (U = 1 eV on V)", "starting_structure": "a calculated one from the Alexandria database"}, "values": {"electron_mass_mₑ": "over 50", "electron_masses_by_direction_mₑ": {"at 6° from a": "over 50", "along b": "over 50", "at 6° from the normal to the ab plane": "over 50"}, "electron_density_of_states_mass_mₑ": 28, "effective_density_of_conduction_states_at_300_K_per_cm3": 3.8e+21, "conduction_bottom_at": "zone-boundary point k = (0, 0, 0.5)", "distance_to_the_next_conduction_band_of_its_spin_eV": 0.13, "distance_to_the_conduction_bottom_of_the_other_spin_eV": 0.93, "hole_mass_mₑ": 49, "hole_masses_by_direction_mₑ": {"at 7° from the normal to the ab plane": 24, "at 7° from a": "over 50", "along b": "over 50"}, "hole_density_of_states_mass_mₑ": 15, "effective_density_of_valence_states_at_300_K_per_cm3": 1.4e+21, "valence_top_at": "zone-boundary point k = (1, 0, 0)", "distance_to_the_next_valence_band_of_its_spin_eV": 0.02, "distance_to_the_valence_top_of_the_other_spin_eV": "over 3"}, "ground_state": {"method": "r²SCAN+U+rVV10", "program": "dft", "energy_above_hull_meV_per_atom": 37, "magnetic_order": "ferromagnetic", "kind_of_order_is_decided_in_this_method": false}, "notes_on_the_results": {"notes": ["Electrons, whose edge lies at the zone-boundary point k = (0, 0, 0.5): 100 mₑ at 6° from a, 150 along b and 280 at 6° from the normal to the ab plane, with a harmonic mean of 150. Their density-of-states mass, that of one band with both spins which would hold as many carriers as all their valleys do, is 28.4 mₑ. At the edge's own wavevector, the next band of its spin lies 0.22 eV higher. Among the states within 0.1 eV of the edge, that vertical distance falls to about 0.13 eV. The other spin's edge lies about 0.93 eV higher.", "Holes, whose edge lies at the zone-boundary point k = (1, 0, 0): 24.3 mₑ at 7° from the normal to the ab plane, 87 at 7° from a and 120 along b, with a harmonic mean of 49.1. Their density-of-states mass, that of one band with both spins which would hold as many carriers as all their valleys do, is 14.8 mₑ. At the edge's own wavevector, the next band of its spin lies 0.19 eV lower. Among the states within 0.1 eV of the edge, that vertical distance falls to about 0.02 eV. The other spin's edge lies about 4.29 eV lower.", "The remaining notes are on the crystal's structure and ground state.", "The crystal lies 37 meV per atom above another structure of this formula, one built by analogy with a form of HgB₂F₈, in space group C2/c.", "The magnetic order is undecided, since the lowest states are too close to rank with confidence."], "on_the_method": {"known_error": "We have no test on magnets or on bands as narrow as its electrons' and holes', whose masses depend strongly on the functional and the U, and whose real carriers often hop as small polarons."}}, "run_times": {"this_property": ["r²SCAN+U+rVV10 single point with band energies, 5 runs (11 atoms, 336 k-points, spin-polarised): from 13 s (bands at 1 k-point) to 33 s (bands at 320 k-points) on 16 vCPUs (Intel Xeon), summing to 2.0 min.", "BoltzTraP2, band interpolation and Boltzmann transport (11 atoms, 5 bands, 129 irreducible k-points): 5 s on 4 vCPUs (Intel Xeon).", "Together these used 33 vCPU-minutes."]}}